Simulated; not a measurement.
{"formula": "SrTiO3", "space_group": "P4mm", "property": "point defect", "of": {"defect": "F on O's site", "site": ["O", "1b", 0.5, 0.5, 0.0161]}, "method": {"name": "HSE06 supercell at one k-point, with the atoms held where r²SCAN left them after a search in PBEsol, and corrected for its size", "program": "VASP 6.6.1, with our DFT code for the band gap and the permittivities, and pydefect 0.10.1 for the correction", "known_error": "Twenty donors' levels were 0.13 eV from measured ones on average, but the eight deeper than 0.1 eV were 0.3 off and the worst 1.2."}, "notes": ["Only the nearest neighbours are listed, so longer bonds may be left out.", "A shallow level's depth isn't the hybrid's own, since the model takes its mass and permittivity from the study in r²SCAN. In such a compound of Ti, HSE06's gap may be too wide as well as too narrow, and the levels' depths err with it.", "The remaining notes are on the crystal's structure and ground state.", "The gap in r²SCAN is typically 20 to 30% too narrow, by our tests."], "caution": "Some of these results are doubtful; see the notes after them.", "values": {"host_band_gap_eV": 3.36, "stable_charges": [1, 0], "transition_levels": [{"charges": "+1/0", "above_valence_band_eV": 3.36, "below_conduction_band_eV": 0.0, "kind": "shallow donor"}]}, "structure": {"cell": {"a": 3.904, "c": 3.922}, "sites": [["Sr", "1a", 0, 0, 0], ["Ti", "1b", 0.5, 0.5, 0.4965], ["O", "1b", 0.5, 0.5, 0.0161], ["O", "2c", 0.5, 0, 0.516]], "relaxed_in": "r²SCAN", "starting_structure": "a calculated one from the Open Quantum Materials Database"}, "ground_state": {"method": "r²SCAN", "program": "our DFT code", "energy_above_hull_meV_per_atom": 0, "magnetic_order": "none"}, "notes_on_the_results": {"notes": ["By its imaginary polar vibration the perfect crystal would distort at 0 K, and these numbers are for the undistorted form.", "Charges from +1 to −1 were calculated, in a supercell of 60 atoms whose images lie 9.6 Å apart. There, at one mean-value k-point, away from Γ, VASP relaxed nine defect structures with PBEsol, and then, with r²SCAN, the best at each charge that the defect held. A relaxation stops, often at its first step in the second functional, once it is predicted to gain under 4 meV more in the first or 8 meV in the second, and that gain is counted. One that runs out of steps may have up to 50 meV left. The size correction (after Kumagai and Oba) uses a static permittivity taken as 109 to over 200 by axis. In our DFT code's perturbation theory with r²SCAN a polar vibration is imaginary, at 51i cm⁻¹, so the crystal has no static permittivity of its own, and that vibration is taken as real and very soft. Of two sites it is on the one that is lowest at a charge of +1, by 0.05 eV in PBEsol. Its other charges were started only there, and on another site its levels may differ.", "VASP then ran HSE06 on two of the defect's structures and on the perfect cell, with the atoms held. Those are the states that were stable in r²SCAN or might become so, and the hybrid hasn't tested any other charge. The valence-band top is the perfect cell's highest level, moved by r²SCAN's step from its k-point to the true top, and the gap of 3.4 eV is HSE06's by our DFT code.", "As the Fermi level rises through the gap, the defect's charge goes from +1 to 0. (+1/0) is shallow: no deeper state of its electron was found, and a hydrogen-like model with a calculated band mass of 0.63 free-electron masses binds it by under 0.01 eV. No negative state was found to be stable in the gap.", "Counting from the valence-band top, the study from r²SCAN's energies, in the same gap, has (+1/0) shallow, under 0.01 eV from the conduction-band bottom by a hydrogen-like model.", "At a charge of +1, it has 2 Ti at 2.11 Å and 4 Sr at 2.76 to 2.80 Å, where O had 2 Ti at 1.88 to 2.04 Å and 4 Sr at 2.76 Å.", "In HSE06 some of the charge is in a band at a charge of 0, so that state is left out.", "At a charge of −1 the extra electrons spread widely from each of the search's usual starting structures that settled in PBEsol, whose conduction band lies too low. So three distorted starting structures were relaxed again at a k-point where that band lies 0.08 eV higher. None gave a settled structure with those electrons localised in the gap. A DX centre isn't ruled out.", "These further numbers aren't settled. A state at a charge of 0 isn't counted, since some of the charge is in a band. If it is counted, then by HSE06's own states, at +1 and 0, (+1/0) lies 0.14 eV inside the conduction band. The energy of so spread an electron depends on the cell. At its one k-point, the perfect crystal's lowest empty level lies 0.32 eV above the conduction-band bottom, and the electron gains up to 0.18 eV by exchange with itself."]}, "run_times": {"this_property": ["Our DFT code, r²SCAN single point, 2 runs (5 atoms): 5 s (128 k-points) and 13 s (588 k-points) on 4 vCPUs.", "Our DFT code, HSE06 single point with band energies (5 atoms, 128 k-points, bands at 2 k-points): 11 s on 16 vCPUs (AMD EPYC).", "Our DFT code, r²SCAN single point with band energies (5 atoms, 384 k-points, bands at 4 k-points): 6 s on 4 vCPUs (AMD EPYC).", "Our DFT code, r²SCAN DFPT Γ-point phonons, permittivity and Born charges with their ground state (5 atoms, 250 k-points, further k-points of its own for the field's response): 21 s on 4 vCPUs (AMD EPYC).", "pydefect, finite-size charge corrections, 11 runs: 2 to 3 s each on 4 vCPUs (AMD EPYC), summing to 25 s.", "Its runs, timed or not, include those on the perfect crystal, and the semilocal search for the defect's structures."]}}